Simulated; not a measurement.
{"material": "β-Ga₂O₃/β-Al₀.₅In₀.₂₅Ga₁.₂₅O₃ on β-Al₀.₅In₀.₂₅Ga₁.₂₅O₃(010)", "family": "junctions of β-Ga₂O₃'s alloys", "design": {"substrate": "beta-Al0.5In0.25Ga1.25O3", "face": "010", "first": "beta-Ga2O3", "second": "beta-Al0.5In0.25Ga1.25O3"}, "junction": "β-Ga₂O₃/β-Al₀.₅In₀.₂₅Ga₁.₂₅O₃ on β-Al₀.₅In₀.₂₅Ga₁.₂₅O₃(010)", "structure": "β-gallia", "substrate": "β-Al₀.₅In₀.₂₅Ga₁.₂₅O₃", "face": "(010)", "method": {"program": "dft", "version": "0.2.0 for most permittivities and relaxations of superlattices", "settings": "PAW at 520 eV. Each layer is relaxed in r²SCAN as a strained bulk crystal. Its band edges are those of a dielectric-dependent hybrid, which is PBE0 with its share of exact exchange set once to the inverse of the layer's electronic permittivity in r²SCAN. r²SCAN adds the shifts from a finer k-mesh and from spin–orbit coupling. The potentials at the atoms of an r²SCAN superlattice line up the two layers, whose middles are held while the interfaces relax, and the barriers are the mean of its two interfaces'."}, "check_against_measurements": {"summary": "The barrier for electrons was compared with 10 measured junctions of β-(Al,Ga)₂O₃ on β-Ga₂O₃ (Bhuiyan et al., 2020, 2021 and 2023; Wakabayashi et al., 2018), each a valence offset from photoemission plus measured gaps, with up to 52% Al, which was rounded to eighths. Its mean error was 0.07 eV in a value and 0.12 eV in a change between two junctions, but nine of the ten come from one laboratory and are uncertain by 0.15 to 0.2 eV, and four are on (100), which isn't offered here since its calculated value depends by up to 0.2 eV on where the alloy's cell is cut. The barrier for holes, on which the type of alignment rests, failed its check, and the face's effect, alloys with In or more Al, other substrates and the gaps are unchecked.", "properties": {"barrier for electrons": {"bar": "met", "least_change_taken_as_resolved": "0.2 eV"}}, "failed": {"barrier for holes": "an error in a change of 0.133 eV, against a bar of 0.06 and 0.125 for predicting no change"}}, "warnings": "An alloy is one small ordered cell, the interfaces are undoped, and the atoms don't vibrate. Whether a layer could be grown, or would relax its strain, separate or take another structure, is untested.", "definitions": "The barrier for electrons is the second layer's conduction edge less the first's, and that for holes is the first's valence edge less the second's. Of the four methods, the last is the result, and the only one that the check against measurements speaks of. The substrate only sets the lattice in the plane. Strain is positive under tension, against a lattice that in an alloy is interpolated linearly between calculated ones.", "barriers_from_the_first_layer_into_the_second_eV": {"r²SCAN": {"electrons": 0.228, "holes": -0.179}, "HSE06": {"electrons": 0.185, "holes": -0.18}, "dielectric-dependent hybrid": {"electrons": 0.234, "holes": -0.093}, "that hybrid with spin–orbit coupling": {"electrons": 0.234, "holes": -0.092}}, "calculated_alignment": "between straddling and staggered, as one barrier is under 0.1 eV", "layers": [{"material": "β-Ga₂O₃", "is_an_ordered_model_of_an_alloy": false, "strains_along_the_cell_vectors_in_the_plane_percent": [0.09, 0.57], "principal_strains_in_the_plane_percent": [-0.04, 0.88], "strain_along_the_growth_percent": -0.29, "mean_bonds_A": {"Ga–O": 2.001, "Ga–O in tetrahedra": 1.846}, "electronic_permittivity_r2scan": 3.78, "share_of_exact_exchange": 0.265, "orbitals_of_the_edges_r2scan": {"valence": {"O 2p": 0.986, "Ga 4p": 0.006, "Ga 3d": 0.007}, "conduction": {"O 2s": 0.317, "O 2p": 0.009, "Ga 4s": 0.661, "Ga 4p": 0.013}}, "gap_eV": {"r²SCAN": 2.977, "HSE06": 4.124, "dielectric-dependent hybrid": 4.993, "that hybrid with spin–orbit coupling": 4.993}, "structure_before_relaxing_A": {"symbols": ["O", "O", "O", "O", "O", "O", "O", "O", "O", "O", "O", "O", "Ga", "Ga", "Ga", "Ga", "Ga", "Ga", "Ga", "Ga"], "cell": [[5.814, 0.0, 0.0], [-2.852713, 11.989287, 0.0], [0.0, 0.0, 3.031392]], "positions": [[0.168842, 1.978232, 0.0], [2.779763, 2.074147, 0.0], [0.079252, 5.946686, 0.0], [2.882035, 6.042601, 0.0], [0.181524, 9.91514, 0.0], [2.792444, 10.011055, 0.0], [4.308391, 0.047957, 1.515696], [1.607881, 3.920497, 1.515696], [4.218801, 4.016411, 1.515696], [-1.257514, 7.972876, 1.515696], [1.353406, 8.06879, 1.515696], [-1.347104, 11.94133, 1.515696], [3.018482, 4.076358, 0.0], [-0.057195, 7.912929, 0.0], [1.369162, 1.918286, 1.515696], [1.592125, 10.071001, 1.515696], [4.365386, 1.079036, 0.0], [-1.404099, 10.910251, 0.0], [0.022258, 4.915608, 1.515696], [2.939029, 7.073679, 1.515696]]}, "structure_after_relaxing_A": {"symbols": ["O", "O", "O", "O", "O", "O", "O", "O", "O", "O", "O", "O", "Ga", "Ga", "Ga", "Ga", "Ga", "Ga", "Ga", "Ga"], "cell": [[5.814, 0.0, 0.0], [-2.852713, 11.989287, 0.0], [0.0, 0.0, 3.030202]], "positions": [[0.165378, 1.960972, -0.0], [2.786374, 2.08169, -0.0], [0.075015, 5.95432, -0.0], [2.886272, 6.034967, 0.0], [0.174913, 9.907597, -0.0], [2.795909, 10.028315, 0.0], [4.312629, 0.040323, 1.515101], [1.601269, 3.912953, 1.515101], [4.222266, 4.033672, 1.515101], [-1.260979, 7.955615, 1.515101], [1.360018, 8.076334, 1.515101], [-1.351342, 11.948964, 1.515101], [3.008225, 4.09152, -0.0], [-0.046938, 7.897767, -0.0], [1.379418, 1.903123, 1.515101], [1.581868, 10.086164, 1.515101], [4.36685, 1.080114, 0.0], [-1.405563, 10.909173, -0.0], [0.020794, 4.91453, 1.515101], [2.940493, 7.074757, 1.515101]]}}, {"material": "β-Al₀.₅In₀.₂₅Ga₁.₂₅O₃", "is_an_ordered_model_of_an_alloy": true, "strains_along_the_cell_vectors_in_the_plane_percent": [0.0, 0.0], "principal_strains_in_the_plane_percent": [0.0, 0.0], "strain_along_the_growth_percent": -0.26, "mean_bonds_A": {"In–O": 2.133, "Ga–O": 1.997, "Al–O": 1.956, "Ga–O in tetrahedra": 1.845}, "electronic_permittivity_r2scan": 3.59, "share_of_exact_exchange": 0.278, "orbitals_of_the_edges_r2scan": {"valence": {"O 2p": 0.983, "Ga 3d": 0.01}, "conduction": {"O 2s": 0.294, "O 2p": 0.065, "In 5s": 0.135, "Ga 4s": 0.416, "Ga 4p": 0.007, "Al 3s": 0.076}}, "gap_eV": {"r²SCAN": 3.026, "HSE06": 4.128, "dielectric-dependent hybrid": 5.133, "that hybrid with spin–orbit coupling": 5.135}, "structure_before_relaxing_A": {"symbols": ["O", "O", "O", "O", "O", "O", "O", "O", "O", "O", "O", "O", "In", "Ga", "Al", "Al", "Ga", "Ga", "Ga", "Ga"], "cell": [[5.814, 0.0, 0.0], [-2.852713, 11.989287, 0.0], [0.0, 0.0, 3.054]], "positions": [[0.168842, 1.978232, 0.0], [2.779763, 2.074147, 0.0], [0.079252, 5.946686, 0.0], [2.882035, 6.042601, 0.0], [0.181524, 9.91514, 0.0], [2.792444, 10.011055, 0.0], [4.308391, 0.047957, 1.527], [1.607881, 3.920497, 1.527], [4.218801, 4.016411, 1.527], [-1.257514, 7.972876, 1.527], [1.353406, 8.06879, 1.527], [-1.347104, 11.94133, 1.527], [3.018482, 4.076358, 0.0], [-0.057195, 7.912929, 0.0], [1.369162, 1.918286, 1.527], [1.592125, 10.071001, 1.527], [4.365386, 1.079036, 0.0], [-1.404099, 10.910251, 0.0], [0.022258, 4.915608, 1.527], [2.939029, 7.073679, 1.527]]}, "structure_after_relaxing_A": {"symbols": ["O", "O", "O", "O", "O", "O", "O", "O", "O", "O", "O", "O", "In", "Ga", "Al", "Al", "Ga", "Ga", "Ga", "Ga"], "cell": [[5.814, 0.0, 0.0], [-2.852713, 11.989287, 0.0], [0.0, 0.0, 3.045912]], "positions": [[0.172324, 1.80546, 0.0], [2.689821, 1.903911, 0.0], [0.147799, 6.020946, 0.0], [2.925461, 6.211402, 0.0], [0.210551, 9.965958, 0.0], [2.737432, 10.048423, 0.0], [4.296041, -0.041287, 1.522956], [1.470456, 3.772472, 1.522956], [4.379164, 3.9762, 1.522956], [-1.200866, 8.04563, 1.522956], [1.384068, 8.200569, 1.522956], [-1.391651, 11.920697, 1.522956], [2.981441, 4.074478, 0.0], [-0.000497, 7.982445, 0.0], [1.304822, 1.783593, 1.522956], [1.573304, 10.115586, 1.522956], [4.331467, 0.992159, 0.0], [-1.431858, 10.891404, 0.0], [0.059233, 4.983225, 1.522956], [2.974358, 7.239599, 1.522956]]}}], "superlattice": {"thicknesses_A": {"β-Al₀.₅In₀.₂₅Ga₁.₂₅O₃": 10.7, "β-Ga₂O₃": 10.6}, "atoms_held": [2, 5, 9, 12, 16, 19, 22, 25, 29, 32, 36, 39, 44, 47, 50, 53, 58, 61, 64, 67, 71, 74, 78, 81, 85, 88, 93, 96, 100, 103, 107, 110, 113, 116, 121, 124, 127, 130, 135, 138], "structure_before_relaxing_A": {"symbols": ["O", "O", "O", "O", "O", "O", "O", "O", "O", "O", "O", "O", "O", "O", "O", "O", "O", "O", "O", "O", "O", "O", "O", "O", "O", "O", "O", "O", "O", "O", "O", "O", "O", "O", "O", "O", "O", "O", "O", "O", "O", "O", "In", "In", "In", "In", "Ga", "Ga", "Ga", "Al", "Al", "Al", "Al", "Al", "Al", "Al", "Ga", "Ga", "Ga", "Ga", "Ga", "Ga", "Ga", "Ga", "Ga", "Ga", "Ga", "Ga", "Ga", "Ga", "O", "O", "O", "O", "O", "O", "O", "O", "O", "O", "O", "O", "O", "O", "O", "O", "O", "O", "O", "O", "O", "O", "O", "O", "O", "O", "O", "O", "O", "O", "O", "O", "O", "O", "O", "O", "O", "O", "O", "O", "O", "O", "Ga", "Ga", "Ga", "Ga", "Ga", "Ga", "Ga", "Ga", "Ga", "Ga", "Ga", "Ga", "Ga", "Ga", "Ga", "Ga", "Ga", "Ga", "Ga", "Ga", "Ga", "Ga", "Ga", "Ga", "Ga", "Ga", "Ga", "Ga"], "cell": [[5.814, 0.0, 0.0], [-2.852713, 11.989287, 0.0], [0.0, 0.0, 21.266399]], "positions": [[0.172324, 1.80546, 0.0], [0.172324, 1.80546, 3.045912], [0.172324, 1.80546, 6.091824], [0.172324, 1.80546, 9.137736], [2.689821, 1.903911, 3.045912], [2.689821, 1.903911, 6.091824], [2.689821, 1.903911, 9.137736], [0.147799, 6.020946, 0.0], [0.147799, 6.020946, 3.045912], [0.147799, 6.020946, 6.091824], [0.147799, 6.020946, 9.137736], [2.925461, 6.211402, 3.045912], [2.925461, 6.211402, 6.091824], [2.925461, 6.211402, 9.137736], [0.210551, 9.965958, 0.0], [0.210551, 9.965958, 3.045912], [0.210551, 9.965958, 6.091824], [0.210551, 9.965958, 9.137736], [2.737432, 10.048423, 3.045912], [2.737432, 10.048423, 6.091824], [2.737432, 10.048423, 9.137736], [1.443328, 11.948, 1.522956], [1.443328, 11.948, 4.568868], [1.443328, 11.948, 7.61478], [1.470456, 3.772472, 1.522956], [1.470456, 3.772472, 4.568868], [1.470456, 3.772472, 7.61478], [1.470456, 3.772472, 10.660692], [4.379164, 3.9762, 1.522956], [4.379164, 3.9762, 4.568868], [4.379164, 3.9762, 7.61478], [-1.200866, 8.04563, 1.522956], [-1.200866, 8.04563, 4.568868], [-1.200866, 8.04563, 7.61478], [-1.200866, 8.04563, 10.660692], [1.384068, 8.200569, 1.522956], [1.384068, 8.200569, 4.568868], [1.384068, 8.200569, 7.61478], [-1.391651, 11.920697, 1.522956], [-1.391651, 11.920697, 4.568868], [-1.391651, 11.920697, 7.61478], [-1.391651, 11.920697, 10.660692], [2.981441, 4.074478, 0.0], [2.981441, 4.074478, 3.045912], [2.981441, 4.074478, 6.091824], [2.981441, 4.074478, 9.137736], [-0.000497, 7.982445, 3.045912], [-0.000497, 7.982445, 6.091824], [-0.000497, 7.982445, 9.137736], [1.304822, 1.783593, 1.522956], [1.304822, 1.783593, 4.568868], [1.304822, 1.783593, 7.61478], [1.573304, 10.115586, 1.522956], [1.573304, 10.115586, 4.568868], [1.573304, 10.115586, 7.61478], [1.573304, 10.115586, 10.660692], [4.331467, 0.992159, 0.0], [4.331467, 0.992159, 3.045912], [4.331467, 0.992159, 6.091824], [4.331467, 0.992159, 9.137736], [-1.431858, 10.891404, 3.045912], [-1.431858, 10.891404, 6.091824], [-1.431858, 10.891404, 9.137736], [0.059233, 4.983225, 1.522956], [0.059233, 4.983225, 4.568868], [0.059233, 4.983225, 7.61478], [2.974358, 7.239599, 1.522956], [2.974358, 7.239599, 4.568868], [2.974358, 7.239599, 7.61478], [2.974358, 7.239599, 10.660692], [0.165378, 1.960972, 12.175793], [0.165378, 1.960972, 15.205995], [0.165378, 1.960972, 18.236197], [2.786374, 2.08169, 12.175793], [2.786374, 2.08169, 15.205995], [2.786374, 2.08169, 18.236197], [2.786374, 2.08169, 0.0], [0.075015, 5.95432, 12.175793], [0.075015, 5.95432, 15.205995], [0.075015, 5.95432, 18.236197], [2.886272, 6.034967, 12.175793], [2.886272, 6.034967, 15.205995], [2.886272, 6.034967, 18.236197], [2.886272, 6.034967, 0.0], [0.174913, 9.907597, 12.175793], [0.174913, 9.907597, 15.205995], [0.174913, 9.907597, 18.236197], [2.795909, 10.028315, 12.175793], [2.795909, 10.028315, 15.205995], [2.795909, 10.028315, 18.236197], [2.795909, 10.028315, 0.0], [4.312629, 0.040323, 10.660692], [4.312629, 0.040323, 13.690894], [4.312629, 0.040323, 16.721096], [4.312629, 0.040323, 19.751298], [1.601269, 3.912953, 13.690894], [1.601269, 3.912953, 16.721096], [1.601269, 3.912953, 19.751298], [4.222266, 4.033672, 10.660692], [4.222266, 4.033672, 13.690894], [4.222266, 4.033672, 16.721096], [4.222266, 4.033672, 19.751298], [-1.260979, 7.955615, 13.690894], [-1.260979, 7.955615, 16.721096], [-1.260979, 7.955615, 19.751298], [1.360018, 8.076334, 10.660692], [1.360018, 8.076334, 13.690894], [1.360018, 8.076334, 16.721096], [1.360018, 8.076334, 19.751298], [-1.351342, 11.948964, 13.690894], [-1.351342, 11.948964, 16.721096], [-1.351342, 11.948964, 19.751298], [3.008225, 4.09152, 12.175793], [3.008225, 4.09152, 15.205995], [3.008225, 4.09152, 18.236197], [-0.046938, 7.897767, 12.175793], [-0.046938, 7.897767, 15.205995], [-0.046938, 7.897767, 18.236197], [-0.046938, 7.897767, 0.0], [1.379418, 1.903123, 10.660692], [1.379418, 1.903123, 13.690894], [1.379418, 1.903123, 16.721096], [1.379418, 1.903123, 19.751298], [1.581868, 10.086164, 13.690894], [1.581868, 10.086164, 16.721096], [1.581868, 10.086164, 19.751298], [4.36685, 1.080114, 12.175793], [4.36685, 1.080114, 15.205995], [4.36685, 1.080114, 18.236197], [-1.405563, 10.909173, 12.175793], [-1.405563, 10.909173, 15.205995], [-1.405563, 10.909173, 18.236197], [-1.405563, 10.909173, 0.0], [0.020794, 4.91453, 10.660692], [0.020794, 4.91453, 13.690894], [0.020794, 4.91453, 16.721096], [0.020794, 4.91453, 19.751298], [2.940493, 7.074757, 13.690894], [2.940493, 7.074757, 16.721096], [2.940493, 7.074757, 19.751298]]}, "structure_after_relaxing_A": {"symbols": ["O", "O", "O", "O", "O", "O", "O", "O", "O", "O", "O", "O", "O", "O", "O", "O", "O", "O", "O", "O", "O", "O", "O", "O", "O", "O", "O", "O", "O", "O", "O", "O", "O", "O", "O", "O", "O", "O", "O", "O", "O", "O", "In", "In", "In", "In", "Ga", "Ga", "Ga", "Al", "Al", "Al", "Al", "Al", "Al", "Al", "Ga", "Ga", "Ga", "Ga", "Ga", "Ga", "Ga", "Ga", "Ga", "Ga", "Ga", "Ga", "Ga", "Ga", "O", "O", "O", "O", "O", "O", "O", "O", "O", "O", "O", "O", "O", "O", "O", "O", "O", "O", "O", "O", "O", "O", "O", "O", "O", "O", "O", "O", "O", "O", "O", "O", "O", "O", "O", "O", "O", "O", "O", "O", "O", "O", "Ga", "Ga", "Ga", "Ga", "Ga", "Ga", "Ga", "Ga", "Ga", "Ga", "Ga", "Ga", "Ga", "Ga", "Ga", "Ga", "Ga", "Ga", "Ga", "Ga", "Ga", "Ga", "Ga", "Ga", "Ga", "Ga", "Ga", "Ga"], "cell": [[5.814, 0.0, 0.0], [-2.852713, 11.989287, 0.0], [0.0, 0.0, 21.266399]], "positions": [[0.154522, 1.867925, 0.07228], [0.169343, 1.818255, 3.061526], [0.172324, 1.80546, 6.091824], [0.142027, 1.858897, 9.077446], [2.689302, 1.909731, 3.061314], [2.689821, 1.903911, 6.091824], [2.711062, 1.927157, 9.08286], [0.107224, 5.980907, -0.01699], [0.144731, 6.011553, 3.042914], [0.147799, 6.020946, 6.091824], [0.111594, 5.984942, 9.160807], [2.925298, 6.210235, 3.054081], [2.925461, 6.211402, 6.091824], [2.905423, 6.202661, 9.119293], [0.19503, 9.942067, 0.057002], [0.209685, 9.96435, 3.053974], [0.210551, 9.965958, 6.091824], [0.20514, 9.949967, 9.142175], [2.739577, 10.041995, 3.061598], [2.737432, 10.048423, 6.091824], [2.728734, 10.051031, 9.121451], [1.442015, 11.942773, 1.542899], [1.443328, 11.948, 4.568868], [1.436096, 11.936558, 7.60639], [1.488931, 3.784927, 1.518723], [1.470456, 3.772472, 4.568868], [1.48559, 3.783115, 7.626982], [1.542842, 3.871197, 10.760835], [4.378774, 3.969524, 1.505076], [4.379164, 3.9762, 4.568868], [4.371573, 3.986687, 7.63231], [-1.200644, 8.029079, 1.531571], [-1.200866, 8.04563, 4.568868], [-1.200461, 8.04284, 7.618813], [-1.231973, 8.000372, 10.663582], [1.374431, 8.184023, 1.539681], [1.384068, 8.200569, 4.568868], [1.377628, 8.192473, 7.613773], [-1.389779, 11.939923, 1.542547], [-1.391651, 11.920697, 4.568868], [-1.393469, 11.925457, 7.61436], [-1.372755, 11.910716, 10.647253], [3.004699, 4.088053, -0.042544], [2.988737, 4.083902, 3.038118], [2.981441, 4.074478, 6.091824], [3.004849, 4.08874, 9.187595], [3.2e-05, 7.969101, 3.049451], [-0.000497, 7.982445, 6.091824], [-0.012934, 7.950406, 9.150219], [1.322524, 1.808735, 1.561817], [1.304822, 1.783593, 4.568868], [1.319233, 1.799936, 7.590896], [1.560039, 10.102439, 1.560266], [1.573304, 10.115586, 4.568868], [1.568379, 10.103302, 7.604972], [1.5602, 10.097738, 10.628757], [4.34011, 1.009095, 0.042167], [4.332206, 1.000513, 3.056422], [4.331467, 0.992159, 6.091824], [4.332035, 0.984407, 9.118966], [-1.432894, 10.888968, 3.052045], [-1.431858, 10.891404, 6.091824], [-1.434747, 10.878529, 9.124017], [0.064351, 4.96989, 1.521018], [0.059233, 4.983225, 4.568868], [0.06487, 4.976362, 7.616612], [2.96986, 7.240838, 1.53422], [2.974358, 7.239599, 4.568868], [2.973142, 7.238962, 7.611689], [2.950404, 7.166049, 10.676677], [0.149198, 1.898679, 12.170585], [0.165378, 1.960972, 15.205995], [0.163976, 1.915237, 18.236765], [2.773197, 2.055342, 12.176153], [2.786374, 2.08169, 15.205995], [2.772655, 2.063853, 18.240534], [2.711013, 1.930207, 0.069407], [0.100115, 6.006952, 12.202807], [0.075015, 5.95432, 15.205995], [0.097584, 5.997254, 18.207916], [2.891487, 6.056395, 12.155431], [2.886272, 6.034967, 15.205995], [2.893944, 6.052009, 18.255902], [2.908705, 6.197642, 0.031567], [0.189818, 9.929199, 12.132894], [0.174913, 9.907597, 15.205995], [0.17942, 9.919174, 18.228293], [2.754843, 10.034815, 12.105631], [2.795909, 10.028315, 15.205995], [2.793296, 10.015352, 18.246263], [2.762945, 10.033611, 0.085725], [4.299039, -0.027675, 10.657366], [4.304953, 0.030998, 13.697185], [4.312629, 0.040323, 16.721096], [4.30694, 0.030563, 19.754476], [1.596036, 3.909261, 13.696986], [1.601269, 3.912953, 16.721096], [1.545885, 3.874087, 19.655027], [4.300035, 4.007502, 10.820985], [4.225994, 4.043952, 13.715987], [4.222266, 4.033672, 16.721096], [4.303261, 4.001038, 19.598222], [-1.266086, 7.97858, 13.691951], [-1.260979, 7.955615, 16.721096], [-1.237164, 8.006722, 19.750183], [1.376197, 8.164299, 10.655104], [1.365558, 8.089996, 13.690911], [1.360018, 8.076334, 16.721096], [1.360669, 8.115468, 19.75633], [-1.362662, 11.923434, 13.678364], [-1.351342, 11.948964, 16.721096], [-1.375037, 11.902273, 19.764581], [2.997084, 4.076911, 12.230668], [3.008225, 4.09152, 15.205995], [2.995569, 4.080868, 18.192813], [-0.034402, 7.941654, 12.185185], [-0.046938, 7.897767, 15.205995], [-0.038856, 7.931205, 18.224257], [-0.01967, 7.945541, -0.000329], [1.318665, 1.841366, 10.632571], [1.370138, 1.875664, 13.677506], [1.379418, 1.903123, 16.721096], [1.325983, 1.841045, 19.777362], [1.590318, 10.091812, 13.675321], [1.581868, 10.086164, 16.721096], [1.592364, 10.103628, 19.781516], [4.340184, 1.039182, 12.159711], [4.36685, 1.080114, 15.205995], [4.350412, 1.073103, 18.239388], [-1.426263, 10.880109, 12.16036], [-1.405563, 10.909173, 15.205995], [-1.410465, 10.900408, 18.231001], [-1.421371, 10.892617, 0.036274], [0.033942, 4.962126, 10.701616], [0.022137, 4.924895, 13.690147], [0.020794, 4.91453, 16.721096], [0.034646, 4.958586, 19.709587], [2.943408, 7.078084, 13.687782], [2.940493, 7.074757, 16.721096], [2.956768, 7.151908, 19.736253]]}}, "run_times": ["r²SCAN relaxation of a strained layer in the DFT code, 2 runs (20 atoms): 27 to 45 s each on 16 vCPUs (Intel Xeon).", "r²SCAN bands and permittivity of a strained layer in the DFT code, 2 runs (20 atoms): 126 to 193 s each on 16 vCPUs (AMD EPYC, Intel Xeon).", "r²SCAN, HSE06, dielectric-dependent hybrid and spin–orbit levels of a strained layer in the DFT code, 2 runs (20 atoms): 165 to 173 s each on 16 vCPUs (Intel Xeon).", "r²SCAN relaxation of the superlattice (140 atoms): 146 s on 16 vCPUs (AMD EPYC)."]}